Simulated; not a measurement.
{"material": "amorphous SiO₂/largely crystalline HfO₂ with an oxide layer of 50% La and 50% Mg", "family": "dipole layers between amorphous silica and largely crystalline hafnia", "design": {"dopant": "La", "codopant": "Mg", "share": 50}, "added_cations_1e14_per_cm2": {"La": 3.63, "Mg": 3.63}, "method": "Learned potentials made this structure. NEP89 quenched the two films, and PET-MAD relaxed them, and then, with every mass set to 25 u, melted the middle of the stack at 5000 K, held it at 3200 K for 4.5 ps, cooled it to 1400 K in 9 ps and then to 100 K, and relaxed it. r²SCAN at 500 eV (PAW, Γ point, dipole correction) then relaxed it for up to 12 steps, towards 0.12 eV/Å. Atoms tagged 0 stayed where the potentials put them, and those tagged 2 moved as one body. The undoped stacks' and crystalline oxides' values were calculated beforehand in the DFT code, with the same PAW files. A threshold shift is the vacuum step of a blank, which is the same stack with a layer of HfO₂, less this stack's.", "check_against_measurements": "This method missed its check: for six elements, differences between mean shifts were 0.32 V off, where 0.25 was allowed and predicting no change gives 0.44. That supports a large change's direction, and not its size. The other quantities are unchecked.", "limits": "There is no silicon channel, gate metal or fixed charge, and the layer was put at the interface by hand. The potentials have no explicit long-range electrostatics. PET-MAD's energies favour large dipoles more than r²SCAN's do, so it probably exaggerates differences between layers. The slab's free faces can set its gap. The melt's height is fixed by an assumed volume for each oxide, which the added thickness mostly repeats.", "note": "This is one small glass. Its step scatters from glass to glass by 0.6 to 1.2 V, depending on the layer, so only the mean of many is a prediction. A state's shares are as the DFT code divides it among the atoms, and another division would give other shares.", "zero_of_the_shifts": "The blank only adds HfO₂ to HfO₂, which should shift nothing, yet its vacuum step lies 0.26 ± 0.05 V from that of the stack with no layer, for an unknown cause. So the zero of these shifts is unsure by about that much, and those from the blank were mostly more negative than the measured ones.", "threshold_shift_of_all_cells_V": {"mean": -0.512, "standard_error": 0.077, "cells": 128, "mean_from_the_stack_with_no_layer": -0.247}, "r2SCAN": {"vacuum_step_hafnia_less_silica_eV": -0.901, "slab_gap_eV": 4.331, "highest_filled_state_shares": {"O": 0.94, "Si": 0.04, "Hf": 0.0, "La": 0.0, "Mg": 0.01}, "lowest_empty_state_shares": {"O": 0.49, "Si": 0.04, "Hf": 0.32, "La": 0.13, "Mg": 0.02}, "threshold_shift_V": -0.488, "largest_force_left_eV_per_angstrom": 0.42, "dopants": {"La": {"effective_coordination_number": 5.21, "oxygen_bond_angstrom": 2.428, "share_of_its_oxygens_on_Si": 0.38, "share_of_its_oxygens_on_Hf": 0.71}, "Mg": {"effective_coordination_number": 4.57, "oxygen_bond_angstrom": 2.026, "share_of_its_oxygens_on_Si": 0.5, "share_of_its_oxygens_on_Hf": 0.67}}, "Si_O_Si_bridges": 40, "oxygens_on_one_Si": 16, "O_O_bonds": 0}, "structure_from_the_learned_potentials": {"cell_angstrom": [10.5, 10.5, 29.0], "elements": "O O O Si O O Si Si O O O O O O Si O O Si Si O O O Si O O Si Si Si Si O O O Si Si O O O O O O O O O Si O Si O O O O O O Si Si Si O Si O Si O Si O O Si O Si Si O O O O O O O Hf O O O Hf O O O Hf O O O O Hf Hf Hf O Hf Hf Hf O Hf Hf O Hf O Hf Hf O O O Hf Hf O O O O O Hf O O O Hf O O O Hf Hf O Hf O Hf Hf O O O O O O O O O Hf O O O O O O O O La Mg Mg O La O O La O Mg O La O O Mg O O", "tags": "001010111011001110000110000011110101011110001100110011000111111100001100212122211211121222112121112111212212211112122212222121111112221122221212111111111111111111", "positions_angstrom": [[1.993, 1.491, 9.003], [4.124, 2.274, 7.606], [0.609, 8.382, 10.044], [9.264, 4.665, 6.082], [8.422, 9.363, 10.481], [5.684, 2.677, 5.575], [4.427, 9.684, 9.683], [3.606, 3.646, 11.44], [8.207, 1.325, 10.442], [8.797, 4.752, 7.636], [6.839, 8.752, 12.614], [0.264, 5.67, 12.709], [2.145, 7.383, 8.066], [10.11, 0.345, 8.758], [6.458, 4.779, 11.047], [8.766, 10.466, 13.198], [3.503, 3.511, 9.851], [0.971, 0.713, 7.996], [4.201, 2.12, 6.0], [4.209, 0.537, 5.638], [8.827, 8.846, 6.091], [2.428, 4.62, 11.994], [8.656, 10.453, 9.391], [0.707, 1.694, 6.713], [6.186, 9.282, 6.071], [2.077, 8.446, 6.833], [9.853, 7.606, 6.401], [4.667, 9.713, 6.459], [1.57, 1.061, 15.26], [4.708, 7.42, 12.856], [1.097, 6.306, 18.716], [6.641, 4.549, 9.444], [0.854, 7.152, 9.031], [2.762, 6.27, 16.164], [7.365, 2.613, 7.705], [5.032, 4.374, 11.74], [4.688, 10.034, 8.047], [2.906, 9.386, 10.241], [0.89, 9.638, 12.264], [1.073, 5.876, 10.032], [0.459, 1.374, 16.424], [10.065, 7.369, 8.028], [2.804, 2.816, 5.427], [7.881, 3.848, 8.623], [4.814, 0.516, 10.528], [8.735, 2.765, 11.116], [1.689, 9.894, 7.438], [1.978, 3.761, 7.704], [9.799, 2.746, 12.276], [6.624, 6.343, 11.442], [3.549, 8.567, 6.158], [7.71, 10.076, 8.095], [1.693, 8.783, 11.145], [1.416, 5.916, 11.65], [2.926, 2.761, 8.573], [8.186, 3.61, 5.409], [1.425, 3.113, 6.319], [5.333, 8.462, 10.343], [4.541, 0.834, 12.135], [3.599, 2.211, 12.188], [5.842, 7.781, 11.753], [2.129, 7.762, 15.832], [7.425, 3.649, 11.789], [10.328, 10.078, 13.425], [9.304, 6.249, 5.665], [7.235, 2.443, 6.083], [7.643, 9.903, 6.484], [7.726, 0.898, 5.792], [9.024, 3.567, 9.745], [2.148, 7.393, 11.922], [0.268, 4.088, 5.748], [0.856, 7.983, 5.85], [8.314, 4.872, 23.539], [3.854, 10.12, 12.965], [1.77, 3.12, 23.163], [3.729, 6.152, 14.883], [8.312, 1.373, 23.535], [0.299, 10.121, 21.778], [9.685, 8.37, 22.064], [2.064, 8.73, 18.88], [4.317, 8.24, 19.968], [0.297, 3.122, 21.776], [6.052, 8.511, 17.138], [9.128, 6.371, 17.581], [9.477, 4.369, 15.767], [3.022, 10.128, 21.58], [3.658, 6.342, 17.566], [1.771, 10.121, 23.165], [1.771, 6.619, 23.159], [7.022, 6.62, 23.167], [9.491, 2.992, 18.021], [3.239, 3.006, 19.386], [4.437, 8.372, 22.061], [3.544, 10.052, 19.378], [3.065, 8.372, 23.531], [8.35, 10.143, 19.485], [2.885, 6.805, 19.429], [7.116, 8.604, 18.911], [7.018, 3.12, 23.164], [6.534, 4.527, 14.627], [7.935, 3.361, 19.371], [0.089, 4.805, 17.778], [0.622, 1.371, 23.591], [6.468, 6.517, 17.455], [3.065, 4.87, 23.529], [9.685, 1.371, 22.064], [0.418, 1.551, 18.456], [5.874, 8.374, 23.591], [5.547, 3.119, 21.773], [2.347, 1.055, 18.565], [9.683, 10.321, 17.98], [9.691, 1.295, 20.041], [3.483, 8.563, 14.313], [3.024, 6.622, 21.575], [9.377, 4.904, 19.771], [5.55, 6.622, 21.777], [4.432, 1.37, 22.064], [0.624, 4.873, 23.589], [7.157, 3.843, 17.446], [8.273, 10.121, 21.58], [7.02, 10.121, 23.163], [9.683, 4.871, 22.064], [8.315, 8.371, 23.537], [7.7, 5.264, 16.084], [0.624, 8.368, 23.59], [8.044, 6.653, 19.363], [7.954, 8.782, 14.368], [6.356, 1.779, 15.304], [3.926, 4.94, 19.865], [2.452, 2.397, 15.075], [1.36, 3.434, 18.756], [8.272, 6.621, 21.581], [0.299, 6.62, 21.769], [5.873, 4.87, 23.588], [4.345, 1.382, 20.011], [6.807, 5.028, 19.691], [4.436, 4.87, 22.059], [5.871, 1.37, 23.59], [3.018, 3.116, 21.576], [3.064, 1.372, 23.539], [7.382, 1.343, 18.789], [8.269, 3.124, 21.579], [9.415, 8.287, 19.905], [5.551, 10.122, 21.771], [10.013, 8.876, 14.529], [0.554, 3.83, 13.994], [7.439, 10.472, 11.767], [6.483, 2.848, 13.624], [1.512, 5.206, 16.273], [8.196, 1.561, 16.488], [7.5, 9.557, 16.156], [0.545, 0.917, 14.0], [0.335, 8.307, 17.433], [6.03, 1.218, 12.621], [5.518, 6.129, 14.153], [7.391, 6.987, 14.885], [4.396, 1.481, 16.323], [4.327, 3.269, 17.784], [5.044, 8.661, 15.369], [5.34, 4.976, 18.232], [2.559, 10.291, 15.428], [4.785, 9.96, 17.795]]}, "structure_after_r2SCAN": {"cell_angstrom": [10.5, 10.5, 29.0], "elements": "O O O Si O O Si Si O O O O O O Si O O Si Si O O O Si O O Si Si Si Si O O O Si Si O O O O O O O O O Si O Si O O O O O O Si Si Si O Si O Si O Si O O Si O Si Si O O O O O O O Hf O O O Hf O O O Hf O O O O Hf Hf Hf O Hf Hf Hf O Hf Hf O Hf O Hf Hf O O O Hf Hf O O O O O Hf O O O Hf O O O Hf Hf O Hf O Hf Hf O O O O O O O O O Hf O O O O O O O O La Mg Mg O La O O La O Mg O La O O Mg O O", "tags": "001010111011001110000110000011110101011110001100110011000111111100001100212122211211121222112121112111212212211112122212222121111112221122221212111111111111111111", "positions_angstrom": [[1.993, 1.491, 9.003], [4.124, 2.274, 7.606], [0.648, 8.401, 10.015], [9.264, 4.665, 6.082], [8.463, 9.371, 10.488], [5.684, 2.677, 5.575], [4.535, 9.674, 9.652], [3.722, 3.688, 11.377], [8.222, 1.331, 10.394], [8.797, 4.752, 7.636], [6.964, 8.723, 12.575], [0.383, 5.628, 12.721], [2.145, 7.383, 8.066], [10.11, 0.345, 8.758], [6.593, 4.777, 11.032], [8.966, 10.569, 13.107], [3.566, 3.556, 9.794], [0.971, 0.713, 7.996], [4.201, 2.12, 6.0], [4.209, 0.537, 5.638], [8.827, 8.846, 6.091], [2.581, 4.709, 11.908], [8.662, 10.453, 9.383], [0.707, 1.694, 6.713], [6.186, 9.282, 6.071], [2.077, 8.446, 6.833], [9.853, 7.606, 6.401], [4.667, 9.713, 6.459], [1.973, 0.883, 15.046], [4.801, 7.339, 12.653], [1.523, 6.031, 18.472], [6.665, 4.553, 9.427], [0.854, 7.152, 9.031], [3.098, 5.785, 15.796], [7.365, 2.613, 7.705], [5.182, 4.322, 11.703], [4.688, 10.034, 8.047], [3.033, 9.287, 10.149], [1.053, 9.866, 12.001], [1.104, 5.912, 10.055], [0.925, 1.399, 16.174], [10.065, 7.369, 8.028], [2.804, 2.816, 5.427], [7.881, 3.848, 8.623], [4.856, 0.532, 10.466], [8.86, 2.738, 11.036], [1.689, 9.894, 7.438], [1.978, 3.761, 7.704], [9.991, 2.671, 12.117], [6.809, 6.343, 11.367], [3.549, 8.567, 6.158], [7.71, 10.076, 8.095], [1.788, 8.815, 11.045], [1.499, 5.954, 11.657], [2.926, 2.761, 8.573], [8.186, 3.61, 5.409], [1.425, 3.113, 6.319], [5.509, 8.49, 10.267], [4.584, 0.873, 12.061], [3.617, 2.231, 12.073], [5.998, 7.764, 11.653], [2.438, 7.266, 15.393], [7.589, 3.651, 11.728], [10.548, 10.197, 13.222], [9.304, 6.249, 5.665], [7.235, 2.443, 6.083], [7.643, 9.903, 6.484], [7.726, 0.898, 5.792], [9.087, 3.545, 9.668], [2.174, 7.475, 11.962], [0.268, 4.088, 5.748], [0.856, 7.983, 5.85], [8.777, 4.577, 23.168], [3.976, 10.109, 12.876], [2.233, 2.824, 22.792], [3.977, 5.33, 14.559], [8.775, 1.078, 23.164], [0.761, 9.825, 21.407], [10.148, 8.074, 21.694], [2.549, 8.426, 18.496], [4.793, 7.939, 19.591], [0.759, 2.826, 21.405], [6.482, 8.213, 16.729], [9.552, 6.094, 17.249], [9.697, 3.957, 15.382], [3.484, 9.832, 21.209], [3.992, 5.967, 17.188], [2.233, 9.825, 22.795], [2.234, 6.324, 22.788], [7.484, 6.324, 22.796], [9.912, 2.737, 17.785], [3.692, 2.702, 19.052], [4.9, 8.077, 21.691], [4.015, 9.751, 19.009], [3.528, 8.077, 23.161], [8.798, 9.901, 19.079], [3.353, 6.504, 19.064], [7.587, 8.372, 18.463], [7.48, 2.824, 22.793], [6.846, 4.646, 14.368], [8.322, 3.082, 19.066], [0.494, 4.532, 17.618], [1.085, 1.076, 23.221], [6.857, 6.238, 17.273], [3.528, 4.574, 23.159], [10.147, 1.075, 21.693], [0.876, 1.306, 18.168], [6.336, 8.079, 23.221], [6.009, 2.824, 21.403], [2.794, 0.774, 18.256], [10.141, 10.083, 17.564], [10.141, 0.96, 19.695], [3.578, 8.402, 14.059], [3.486, 6.326, 21.205], [9.794, 4.655, 19.454], [6.012, 6.327, 21.406], [4.895, 1.074, 21.693], [1.086, 4.578, 23.218], [7.588, 3.637, 17.154], [8.735, 9.825, 21.21], [7.483, 9.825, 22.793], [10.145, 4.575, 21.694], [8.778, 8.075, 23.166], [8.08, 5.087, 15.829], [1.087, 8.072, 23.219], [8.428, 6.395, 19.02], [8.31, 8.711, 14.129], [6.82, 1.868, 15.046], [4.392, 4.644, 19.515], [3.087, 2.007, 14.847], [1.798, 3.16, 18.531], [8.734, 6.325, 21.21], [0.762, 6.324, 21.399], [6.335, 4.575, 23.218], [4.825, 1.079, 19.638], [7.227, 4.74, 19.428], [4.898, 4.575, 21.689], [6.334, 1.074, 23.219], [3.481, 2.821, 21.206], [3.526, 1.077, 23.169], [7.811, 1.099, 18.446], [8.731, 2.829, 21.209], [9.847, 8.013, 19.516], [6.014, 9.826, 21.4], [10.353, 8.909, 14.247], [0.898, 3.674, 13.822], [7.492, 10.521, 11.773], [6.617, 2.952, 13.456], [1.776, 4.821, 16.023], [8.725, 1.518, 16.064], [7.636, 9.599, 15.736], [0.853, 0.968, 13.832], [0.778, 8.027, 17.137], [6.063, 1.271, 12.552], [5.659, 6.166, 14.126], [7.744, 7.044, 14.957], [4.966, 1.208, 16.054], [4.78, 2.977, 17.461], [5.134, 8.046, 15.154], [5.777, 4.662, 17.927], [2.622, 9.91, 15.24], [5.199, 9.645, 17.399]]}, "run_times": ["melt and quench of 2 cells with the learned potential PET-MAD, 64 runs (162 atoms): 2,331 to 4,431 s each on 4 vCPUs (AMD EPYC, Intel Xeon).", "r²SCAN relaxation, 128 runs (162 atoms): 132 to 919 s each on 16 vCPUs (AMD EPYC, Intel Xeon).", "HSE06 single point, 4 runs (162 atoms): 407 to 680 s each on 16 vCPUs (AMD EPYC, Intel Xeon)."]}